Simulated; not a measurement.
{"material": "P4/mmm CuAu(001) on P2₁/m HfS₃(001)", "family": "metals on semiconductors and insulators", "design": {"substrate": "HfS3", "film": "CuAu", "fit": 1}, "method": "One abrupt interface between two stoichiometric slabs in vacuum, at 0 K, with the film strained to the substrate. Indices are on the axes of each space group's standard setting. Each crystal was relaxed beforehand in r²SCAN+rVV10 in VASP. The learned potential PET-MAD ranked its faces and endings, and with D3 chose the arrangement, and but for magnetic metals and some other magnets set the film's thinning and inner displacements and each slab's far face, which DFT holds as they are. r²SCAN+rVV10 in our DFT code (PAW, 480 eV, dipole correction) relaxed up to 6 Å on each side of the interface, and the same atoms of each slab alone, for up to three pairs of endings. The values are those of the pair with the highest work of separation less the cost of its two cuts, which is the potential's less what the bare slabs gain in DFT. Band edges are those of the unstrained bulk crystals in HSE06, plus any spin–orbit shift from r²SCAN in VASP, lined up by the atoms' potentials in each slab's middle, and followed to the interface along any field there.", "check_against_measurements": {"summary": "The barriers were compared with published measurements on 249 pairs, whatever face was measured and with a pair's two barriers related by its measured gap, and were 0.45 eV off for electrons and 0.53 for holes (root mean square), with the largest misses on wide gaps. Their differences between two substrates under one metal beat predicting none, though for electrons only narrowly without the gaps of over 5 eV, but those between two metals on one substrate didn't: they were 0.44 eV off against 0.38, though 70% of those measured at 0.2 eV or more had the right sign. The works were compared with those of 62 pairs, mostly from liquid drops on ceramics or glass and then raised by 28% (the median by which the solid metals' calculated surface energies exceed their liquids' measured surface tensions), and were 0.76 J/m² too high on average, most of all on nitrides, SiC and diamond, and their differences were worse than predicting none (1.04 against 0.54 J/m²). The dipole is unchecked. Where two metals' barriers were calculated to differ by 0.65 eV or more, the measured difference was typically a third of that, so a ranking of metals is the calculation's, and may not hold in real contacts. The 25 electron barriers that were calculated at 0.6 eV or less, with 1.5 eV or more for holes, were 0.5 eV too low on average. About a fifth of the library was added after this comparison: most of its magnets, ordered alloys and semimetals, every crystal of over 24 atoms, and those with Pr, Nd or a noble gas. Eleven electron barriers with those metals, seven of them Cr's, were then 0.77 eV off, or 0.43 without Cr on BN, which was 2.2 eV too low. Three more were stopped unfinished.", "properties": {"electron barrier": {"bar": "missed, with an error in a change of substrate of 0.63 eV, against a bar of 0.40 and 1.31 for predicting no change", "least_change_taken_as_resolved": "0.65 eV"}, "hole barrier": {"bar": "missed, with an error in a change of substrate of 0.80 eV, against a bar of 0.40 and 1.71 for predicting no change", "least_change_taken_as_resolved": "0.8 eV"}}, "failed": {"a barrier's change between two metals on one substrate": "an error of 0.44 eV, against a bar of 0.40 and 0.38 for predicting no change", "work of separation": "an error in a change of 1.04 J/m², against a bar of 0.45 and 0.54 for predicting no change"}}, "warnings": ["Nothing tests how far the two crystals would react in time, or whether this interface could be grown. Other faces, endings or oxygen contents can give very different values."], "caution": "Some of these results are doubtful; see the notes after them.", "substrate": {"formula": "HfS3", "space_group": "P2_1/m", "face": "(001)", "cells_in_the_ending": 1, "outer_planes_before_relaxing": "S₂, Hf at 1.6 Å, S at 2.5 Å", "on_the_relaxed_bare_face": "each element's outermost atom lies at a depth of 0.0 Å for S and 1.6 Å for Hf", "hse06_gap_eV": 1.94, "r2scan_rvv10_gap_without_spin_orbit_coupling_eV": 1.41, "spin_orbit_coupling_included": true, "bare_ionisation_energy_eV": 6.54, "bare_electron_affinity_eV": 4.6}, "film": {"formula": "CuAu", "space_group": "P4/mmm", "face": "(001)", "cells_in_the_ending": 1, "outer_planes_before_relaxing": "Cu, Au at 1.7 Å", "on_the_relaxed_bare_face": "each element's outermost atom lies at a depth of 0.0 Å for Cu and 1.5 Å for Au", "note": "The lattice lengths are the unstrained crystal's, and the bare levels the strained film's.", "bare_work_function_eV": 4.41}, "fit": "9 cells of CuAu(001) on 4 of HfS₃(001), with [130] along [1-20], in 73.2 Å² and 168 atoms; the film is strained by +1.3% and −4.4% in the plane and +3.1% along its normal", "values": {"electron_barrier_eV": 0.4, "hole_barrier_eV": 1.54, "work_of_separation_J_per_m2": 1.57, "shortest_distance_across_A": 2.21, "interface_dipole_eV": -0.59}, "standard_errors": {}, "definitions": {"electron_barrier_eV": "The substrate's conduction edge less the Fermi level.", "hole_barrier_eV": "The Fermi level less the substrate's valence edge.", "work_of_separation_J_per_m2": "The energy to part the interface into two relaxed slabs, with the film still strained.", "shortest_distance_across_A": "The shortest distance between an atom of the substrate and one of the film.", "interface_dipole_eV": "How far joining raises the film's levels against the substrate's, from where a common vacuum level puts them."}, "search": ["the learned potential PET-MAD, with D3's dispersion, relaxed 32 placings of 2 pairs of endings, and has a work of separation of 1.75 J/m² for this one", "HfS₃ ends, before relaxing and in one cell of its face, in S₂, Hf at 1.6 Å, S at 2.5 Å", "CuAu ends, before relaxing and in one cell of its face, in Cu, Au at 1.7 Å"], "other_endings": ["in the same DFT with CuAu ending in Au, Cu at 1.7 Å, which ranks 1.03 J/m² behind: electron barrier 0.62 eV, hole barrier 1.32 eV, dipole −0.24 eV and work of separation 0.54 J/m², with a bare work function of 4.98 eV for CuAu and Au–S nearest across (its joined cell's furthest atom, of S, moved 0.22 Å)"], "bonding": "shortest distance across 2.21 Å (Cu–S, the film's atom first); contacts within 1.17 times their covalent radii and 0.7 Å of both atoms' shortest: Cu–S 17.8 per nm² at 2.21–2.72 Å", "structure": {"cell_A": [[7.182, 5.096, 0.0], [-7.182, 5.096, 0.0], [0.0, 0.0, 51.2]], "symbols": "S S Hf S S Hf S S S S Hf S S Hf S S S S Hf S S Hf S S S S Hf S S Hf S S S S Hf S S Hf S S S S Hf S S Hf S S S S Hf S S Hf S S S S Hf S S Hf S S S S Hf S S Hf S S S S Hf S S Hf S S S S Hf S S Hf S S S S Hf S S Hf S S Au Cu Au Cu Au Cu Au Cu Au Cu Au Cu Au Cu Au Cu Au Cu Au Cu Au Cu Au Cu Au Cu Au Cu Au Cu Au Cu Au Cu Au Cu Au Cu Au Cu Au Cu Au Cu Au Cu Au Cu Au Cu Au Cu Au Cu Au Cu Au Cu Au Cu Au Cu Au Cu Au Cu Au Cu Au Cu Au Cu", "substrate_atoms": 96, "positions_from_the_learned_potential_A": [[4.49, 4.94, 6.72], [-2.7, 7.01, 6.73], [-0.9, 5.97, 8.28], [-0.9, 8.52, 9.18], [-2.69, 5.97, 10.12], [4.49, 3.42, 11.02], [-0.9, 7.48, 12.57], [-0.9, 9.55, 12.58], [-2.69, 6.12, 15.62], [-2.69, 8.19, 15.64], [-0.9, 7.15, 17.18], [6.28, 4.6, 18.09], [-2.69, 7.15, 19.04], [4.49, 4.6, 19.94], [-0.9, 8.65, 21.48], [-0.9, 5.63, 21.5], [-2.69, 7.3, 24.54], [4.49, 4.28, 24.56], [-0.9, 8.33, 26.1], [-0.88, 5.77, 27.05], [4.52, 3.24, 27.93], [-2.7, 5.78, 28.88], [6.36, 4.63, 30.43], [-0.97, 6.87, 30.38], [0.9, 4.94, 6.72], [0.89, 1.92, 6.73], [-4.49, 5.97, 8.28], [2.69, 3.43, 9.18], [0.9, 0.87, 10.12], [0.9, 3.42, 11.02], [2.69, 2.38, 12.57], [2.69, 4.45, 12.58], [0.9, 1.02, 15.62], [0.9, 3.1, 15.64], [2.69, 2.05, 17.18], [2.69, 4.6, 18.09], [0.9, 2.05, 19.04], [0.9, 4.6, 19.94], [2.69, 3.56, 21.48], [-4.49, 5.63, 21.5], [0.9, 2.2, 24.54], [0.9, 4.28, 24.56], [2.69, 3.23, 26.1], [-4.5, 5.79, 27.03], [0.9, 3.23, 27.92], [0.9, 0.73, 28.91], [2.76, 4.35, 30.27], [2.72, 2.12, 30.24], [-6.28, 4.94, 6.72], [0.89, 7.01, 6.73], [2.69, 5.97, 8.28], [-4.49, 3.43, 9.18], [0.9, 5.97, 10.12], [0.9, 8.52, 11.02], [2.69, 7.48, 12.57], [-4.49, 4.45, 12.58], [0.9, 6.12, 15.62], [0.9, 8.19, 15.64], [2.69, 7.15, 17.18], [-4.49, 4.6, 18.09], [0.9, 7.15, 19.04], [-6.28, 4.6, 19.94], [-4.49, 3.56, 21.48], [2.69, 5.63, 21.5], [0.9, 7.3, 24.54], [0.9, 9.37, 24.56], [-4.49, 3.23, 26.1], [2.7, 5.77, 27.06], [0.9, 8.32, 27.96], [0.9, 5.73, 28.93], [-4.47, 4.69, 30.38], [2.66, 6.96, 30.39], [-2.69, 4.94, 6.72], [-2.7, 1.92, 6.73], [-0.9, 0.88, 8.28], [-0.9, 3.43, 9.18], [4.49, 5.97, 10.12], [-2.69, 3.42, 11.02], [-0.9, 2.38, 12.57], [-0.9, 4.45, 12.58], [4.49, 6.12, 15.62], [-2.69, 3.1, 15.64], [-0.9, 2.05, 17.18], [-0.9, 4.6, 18.09], [-2.69, 2.05, 19.04], [-2.69, 4.6, 19.94], [-0.9, 3.56, 21.48], [6.28, 5.63, 21.5], [-2.69, 2.2, 24.54], [-2.69, 4.28, 24.56], [-0.9, 3.23, 26.1], [-0.9, 0.69, 27.06], [-2.73, 3.23, 27.93], [4.5, 5.78, 28.92], [-0.9, 4.31, 30.27], [-0.91, 2.12, 30.25], [-2.07, 3.81, 44.48], [-0.08, 4.09, 42.79], [-2.07, 3.81, 41.03], [-0.08, 4.09, 39.27], [-2.07, 3.81, 37.5], [-0.1, 4.09, 35.74], [-2.09, 3.84, 33.98], [-0.01, 4.13, 32.33], [3.51, 6.64, 44.48], [-1.67, 1.83, 42.79], [3.52, 6.64, 41.03], [-1.67, 1.83, 39.27], [3.51, 6.64, 37.5], [-1.67, 1.84, 35.75], [3.52, 6.64, 34.02], [-1.71, 1.81, 32.3], [1.92, 4.38, 44.48], [3.91, 4.66, 42.79], [1.92, 4.38, 41.03], [3.91, 4.66, 39.27], [1.92, 4.38, 37.5], [3.91, 4.64, 35.75], [1.91, 4.38, 34.05], [3.88, 4.67, 32.24], [-4.47, 5.51, 44.48], [-2.47, 5.79, 42.79], [-4.46, 5.51, 41.03], [-2.47, 5.79, 39.27], [-4.47, 5.51, 37.5], [-2.48, 5.8, 35.74], [-4.44, 5.48, 33.93], [-2.31, 5.76, 32.09], [1.12, 8.34, 44.48], [-4.07, 3.53, 42.79], [1.12, 8.34, 41.03], [-4.07, 3.53, 39.27], [1.12, 8.34, 37.5], [-4.07, 3.53, 35.75], [1.11, 8.36, 33.99], [-4.06, 3.41, 32.2], [-0.48, 6.07, 44.48], [1.52, 6.36, 42.79], [-0.47, 6.08, 41.03], [1.52, 6.36, 39.27], [-0.48, 6.08, 37.5], [1.52, 6.37, 35.76], [-0.47, 6.11, 34.01], [1.51, 6.36, 32.25], [0.32, 2.11, 44.48], [2.32, 2.39, 42.79], [0.32, 2.11, 41.03], [2.32, 2.4, 39.27], [0.32, 2.11, 37.5], [2.34, 2.37, 35.73], [0.31, 2.08, 34.01], [2.23, 2.41, 32.36], [5.91, 4.94, 44.48], [-6.46, 5.22, 42.79], [5.91, 4.94, 41.03], [-6.46, 5.23, 39.27], [5.91, 4.94, 37.5], [-6.45, 5.22, 35.74], [5.89, 4.93, 34.0], [-6.43, 5.18, 32.11], [-2.87, 7.77, 44.48], [-0.88, 8.06, 42.79], [-2.87, 7.78, 41.03], [-0.87, 8.06, 39.27], [-2.87, 7.77, 37.5], [-0.88, 8.06, 35.76], [-2.85, 7.74, 33.95], [-0.87, 8.15, 32.21]], "relaxed_positions_A": [[4.49, 4.94, 6.72], [-2.7, 7.01, 6.73], [-0.9, 5.97, 8.28], [-0.9, 8.52, 9.18], [-2.69, 5.97, 10.12], [4.49, 3.42, 11.02], [-0.9, 7.48, 12.57], [-0.9, 9.55, 12.58], [-2.69, 6.12, 15.62], [-2.69, 8.19, 15.64], [-0.9, 7.15, 17.18], [6.28, 4.6, 18.09], [-2.69, 7.15, 19.04], [4.49, 4.6, 19.94], [-0.9, 8.65, 21.48], [-0.9, 5.63, 21.5], [-2.69, 7.3, 24.54], [4.49, 4.28, 24.56], [-0.9, 8.33, 26.1], [-0.89, 5.77, 27.04], [4.52, 3.24, 27.93], [-2.71, 5.78, 28.9], [6.38, 4.65, 30.44], [-0.98, 6.87, 30.38], [0.9, 4.94, 6.72], [0.89, 1.92, 6.73], [-4.49, 5.97, 8.28], [2.69, 3.43, 9.18], [0.9, 0.87, 10.12], [0.9, 3.42, 11.02], [2.69, 2.38, 12.57], [2.69, 4.45, 12.58], [0.9, 1.02, 15.62], [0.9, 3.1, 15.64], [2.69, 2.05, 17.18], [2.69, 4.6, 18.09], [0.9, 2.05, 19.04], [0.9, 4.6, 19.94], [2.69, 3.56, 21.48], [-4.49, 5.63, 21.5], [0.9, 2.2, 24.54], [0.9, 4.28, 24.56], [2.69, 3.23, 26.1], [-4.5, 5.79, 27.03], [0.9, 3.24, 27.92], [0.9, 0.74, 28.93], [2.76, 4.35, 30.28], [2.72, 2.13, 30.26], [-6.28, 4.94, 6.72], [0.89, 7.01, 6.73], [2.69, 5.97, 8.28], [-4.49, 3.43, 9.18], [0.9, 5.97, 10.12], [0.9, 8.52, 11.02], [2.69, 7.48, 12.57], [-4.49, 4.45, 12.58], [0.9, 6.12, 15.62], [0.9, 8.19, 15.64], [2.69, 7.15, 17.18], [-4.49, 4.6, 18.09], [0.9, 7.15, 19.04], [-6.28, 4.6, 19.94], [-4.49, 3.56, 21.48], [2.69, 5.63, 21.5], [0.9, 7.3, 24.54], [0.9, 9.37, 24.56], [-4.49, 3.23, 26.1], [2.7, 5.78, 27.06], [0.89, 8.33, 27.95], [0.89, 5.73, 28.94], [-4.47, 4.69, 30.41], [2.64, 6.94, 30.4], [-2.69, 4.94, 6.72], [-2.7, 1.92, 6.73], [-0.9, 0.88, 8.28], [-0.9, 3.43, 9.18], [4.49, 5.97, 10.12], [-2.69, 3.42, 11.02], [-0.9, 2.38, 12.57], [-0.9, 4.45, 12.58], [4.49, 6.12, 15.62], [-2.69, 3.1, 15.64], [-0.9, 2.05, 17.18], [-0.9, 4.6, 18.09], [-2.69, 2.05, 19.04], [-2.69, 4.6, 19.94], [-0.9, 3.56, 21.48], [6.28, 5.63, 21.5], [-2.69, 2.2, 24.54], [-2.69, 4.28, 24.56], [-0.9, 3.23, 26.1], [-0.9, 0.69, 27.05], [-2.72, 3.23, 27.94], [4.5, 5.78, 28.93], [-0.9, 4.32, 30.29], [-0.92, 2.12, 30.27], [-2.07, 3.8, 44.57], [-0.08, 4.08, 42.88], [-2.07, 3.8, 41.11], [-0.07, 4.08, 39.36], [-2.07, 3.8, 37.59], [-0.11, 4.08, 35.82], [-2.1, 3.84, 34.03], [-0.03, 4.1, 32.37], [3.51, 6.63, 44.57], [-1.67, 1.82, 42.88], [3.52, 6.63, 41.11], [-1.67, 1.82, 39.36], [3.52, 6.63, 37.59], [-1.66, 1.83, 35.83], [3.53, 6.63, 34.07], [-1.69, 1.81, 32.35], [1.92, 4.36, 44.57], [3.91, 4.65, 42.88], [1.92, 4.37, 41.11], [3.92, 4.65, 39.36], [1.92, 4.37, 37.59], [3.91, 4.63, 35.82], [1.9, 4.38, 34.1], [3.86, 4.65, 32.28], [-4.47, 5.5, 44.57], [-2.47, 5.78, 42.88], [-4.46, 5.5, 41.11], [-2.47, 5.78, 39.36], [-4.46, 5.5, 37.59], [-2.47, 5.79, 35.82], [-4.44, 5.47, 33.99], [-2.32, 5.76, 32.12], [1.12, 8.33, 44.57], [-4.07, 3.51, 42.88], [1.12, 8.33, 41.11], [-4.06, 3.52, 39.36], [1.12, 8.33, 37.59], [-4.07, 3.52, 35.83], [1.12, 8.35, 34.04], [-4.07, 3.43, 32.25], [-0.48, 6.06, 44.57], [1.52, 6.35, 42.88], [-0.47, 6.06, 41.11], [1.52, 6.35, 39.36], [-0.47, 6.06, 37.59], [1.53, 6.37, 35.83], [-0.46, 6.09, 34.05], [1.53, 6.35, 32.3], [0.32, 2.1, 44.57], [2.32, 2.38, 42.88], [0.33, 2.1, 41.11], [2.32, 2.38, 39.36], [0.32, 2.1, 37.59], [2.35, 2.36, 35.82], [0.33, 2.07, 34.07], [2.25, 2.4, 32.4], [5.91, 4.93, 44.57], [-6.46, 5.21, 42.88], [5.91, 4.93, 41.11], [-6.46, 5.21, 39.36], [5.91, 4.93, 37.59], [-6.45, 5.21, 35.82], [5.89, 4.92, 34.04], [-6.43, 5.17, 32.16], [-2.87, 7.76, 44.57], [-0.87, 8.04, 42.88], [-2.87, 7.76, 41.11], [-0.87, 8.05, 39.36], [-2.87, 7.76, 37.59], [-0.88, 8.05, 35.84], [-2.84, 7.73, 34.0], [-0.86, 8.12, 32.26]], "largest_force_eV_per_A": 0.015}, "notes_on_the_results": {"known_limit": "Against measurements of liquid metals on crystals with a gap, this method's works of separation did worse than predicting no change. They are those of ideal, clean faces, and can be many times the measured ones, above all on diamond, SiC and nitrides. ", "warnings": ["The calculated cell of CuAu differs in shape from its measured one by over 5%, so the fit and the strains may not be the real crystal's."]}, "run_times": ["structure search with the learned potential PET-MAD and D3 (168 atoms): 266 s on 16 vCPUs (AMD EPYC).", "r²SCAN+rVV10 potentials and edges of a bulk crystal in our DFT code (8 atoms): 7 s on 16 vCPUs (Intel Xeon).", "HSE06 band edges of a bulk crystal in our DFT code (8 atoms): 13 s on 16 vCPUs (Intel Xeon).", "r²SCAN+rVV10 relaxation of a slab in our DFT code, 5 runs (72 to 168 atoms): 46 to 2,058 s each on 16 vCPUs (Intel Xeon).", "r²SCAN+rVV10 single point of a slab in our DFT code, 2 runs (168 atoms): 340 to 476 s each on 60 vCPUs (Intel Xeon).", "r²SCAN+rVV10 single point of a slab in our DFT code, 3 runs (72 to 96 atoms): 73 to 205 s each on 16 vCPUs (AMD EPYC, Intel Xeon)."]}